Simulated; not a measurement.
{"formula": "SrAl2S4", "space_group": "Cccm", "property": "relaxed structure and formation energy", "method": {"name": "r²SCAN", "program": "dft", "known_error": "On compounds other than oxides and halides in our tests, it missed measured formation enthalpies by 0.06 eV per atom and volumes by 1.6% on average. Its competing phases and elements may have used any of our builds. Put on one zero, their energies agreed within 0.13 meV per atom in nine of ten, but about one magnetic run in fifty ended in another state."}, "notes": ["A learned potential took the relaxation's first steps, and DFT finished it. No distortion of lower symmetry was looked for, except any that an order of spins or orbitals brings, so the crystal may be unstable against one.", "The hull is built from a list of measured and predicted phases of these elements, in the same method. Most of those were relaxed by a learned potential and then loosely by DFT, which in a few left the potential's cell as it was.", "A label such as S1 counts that element's sites, in the structure's order.", "The formation energy is relative to fcc Sr (ferromagnetic in r²SCAN, unlike the real metal; the moments lower that metal by about 8 meV per Sr atom), fcc Al and orthorhombic S₈.", "A real form can lie above another if it is made at high pressure or temperature. DFT can also misrank two forms, as r²SCAN puts rutile above anatase, and hcp Co above bcc.", "The gap in r²SCAN is typically 20 to 30% too narrow, by our tests."], "values": {"formation_energy_eV_per_atom": -1.692, "energy_above_hull_meV_per_atom": 9, "cohesive_energy_eV_per_atom": 4.66, "band_gap_eV": 4.36, "gap_is_direct": false, "least_direct_gap_eV": 4.39, "density_g_per_cm3": 2.7, "volume_Å3_per_atom": 23.69, "magnetic_order": "none", "dimensions_of_bonding": 3, "is_polar": false, "nearest_neighbours_Å": {"Al–S": 2.24, "Sr–S": 3.13}, "neighbours": {"Sr": "8 S (4 at 3.13 and 4 at 3.17 Å)", "Al": "4 S (1 at 2.24, 2 at 2.26 and 1 at 2.28 Å) [AlS₄ tetrahedron, angles 97 to 120°]", "S1": "2 Al at 2.26 Å (82° apart) and 2 Sr at 3.17 Å", "S2": "2 Al at 2.24 and 2.28 Å (83° apart) and 2 Sr at 3.13 Å"}, "shortest_distances_of_other_pairs_Å": {"Al–Al": 2.97, "Sr–Al": 3.82}, "lowest_mixture_of_other_formulas": [{"formula": "SrAl4S7", "space_group": "Pmn2_1", "share_of_atoms": 0.857, "formation_energy_eV_per_atom": -1.469, "structure_is_by_analogy": true}, {"formula": "SrS", "space_group": "Fm-3m", "share_of_atoms": 0.143, "formation_energy_eV_per_atom": -2.464, "structure_is_from": "the Materials Project"}], "energy_above_that_mixture_meV_per_atom": -82}, "structure": {"cell": {"a": 5.936, "b": 10.555, "c": 10.584}, "sites": [["Sr", "4a", 0, 0, 0.25], ["Al", "8l", 0.001, 0.2606, 0], ["S", "8k", 0.25, 0.25, 0.1614], ["S", "8l", 0.2337, 0.911, 0]], "relaxed_in": "r²SCAN", "before_relaxation": {"source": "a calculated one from the Materials Project", "space_group": "Cccm", "cell": {"a": 5.931, "b": 10.546, "c": 10.587}, "sites": [["Sr", "4a", 0, 0, 0.25], ["Al", "8l", 0.0011, 0.2606, 0], ["S", "8k", 0.25, 0.25, 0.1611], ["S", "8l", 0.2341, 0.9108, 0]]}}, "notes_on_the_results": {"notes": ["Through its 8 S, Sr shares edges with 2 Sr and 4 Al, and corners with 4 Sr and 8 Al. Through its 4 S, Al shares edges with 2 Sr and 2 Al, and corners with 4 Sr.", "The crystal lies 9 meV per atom above another structure of this formula, one from the Materials Project in space group Fddd. That structure has a formation energy of −1.702 eV per atom and 23.5 Å³ per atom, and is listed with 56 atoms in its primitive cell. On its own mesh of k-points, that structure's gap is 4.2 eV in r²SCAN. The Materials Project or the COD lists a sample in that space group.", "The relaxed crystal is itself among the listed phases, one from the Materials Project, and the Materials Project or the COD lists a sample in its space group.", "No moments survive from a start with parallel spins.", "The band gap is indirect, from the zone-boundary point k = (0, 0, 0.5) to Γ. At their nearest, the two edges' k-points lie 0.30 Å⁻¹ apart. The least direct gap lies at a point near k = (0, 0, 0.17). Here k is in the reciprocal axes of the conventional cell."]}, "run_times": {"relaxation_and_ground_state": ["r²SCAN single point, 2 runs (14 atoms): 16 s (120 k-points) and 32 s (32 k-points, spin-polarised) on 4 vCPUs.", "r²SCAN relaxation (14 atoms, 32 k-points, 4 steps): 7 s on 4 vCPUs (Intel Xeon 6975P-C).", "r²SCAN single point with band energies, 2 runs (14 atoms, 32 k-points): 8 s (bands at 57 k-points) and 10 s (bands at 15 k-points) on 4 vCPUs.", "Together these used 4.9 vCPU-minutes."]}}